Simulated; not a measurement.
{"formula": "AgSbSO2F6", "space_group": "P2_1/c", "property": "relaxed structure and formation energy", "method": {"name": "r²SCAN", "program": "dft", "known_error": "On oxides and halides in our tests, it missed measured formation enthalpies by 0.07 eV per atom and volumes by 1% on average. Its competing phases and elements may have used any of our builds. Put on one zero, their energies agreed within 0.13 meV per atom in nine of ten, but about one magnetic run in fifty ended in another state."}, "notes": ["A learned potential took the relaxation's first steps, and DFT finished it. No distortion of lower symmetry was looked for, except any that an order of spins or orbitals brings, so the crystal may be unstable against one.", "The values with spin–orbit coupling rest on a further run, with no atom moved. All the others leave it out.", "The hull is built from a list of measured and predicted phases of these elements, in the same method. Most of those were relaxed by a learned potential and then loosely by DFT, which in a few left the potential's cell as it was.", "In our tests the cohesive energies of 22 transition metals missed by 0.4 eV per atom on average, and a compound carries its elements' errors in proportion.", "A label such as O1 counts that element's sites, in the structure's order.", "Our list of phases has no other structure of this formula, so none was compared.", "r²SCAN puts Cu's and Ag's filled d levels too high, so such a compound's gap is typically 1 to 2 eV too narrow, and can close.", "With spin–orbit coupling a gap in r²SCAN is usually too narrow, so it needn't be nearer the real one than the gap without."], "caution": "Some of these results are doubtful; see the notes after them.", "structure": {"cell": {"a": 7.535, "b": 8.099, "c": 13.231, "beta": 123.58}, "sites": [["Ag", "4e", 0.2068, 0.2426, 0.4666], ["Sb", "4e", 0.132, 0.7407, 0.3742], ["S", "4e", 0.5019, 0.575, 0.7259], ["O", "4e", 0.3639, 0.0459, 0.6449], ["O", "4e", 0.4174, 0.0707, 0.1508], ["F", "4e", 0.0789, 0.6925, 0.4958], ["F", "4e", 0.0698, 0.5344, 0.881], ["F", "4e", 0.1588, 0.2008, 0.2479], ["F", "4e", 0.1745, 0.714, 0.7481], ["F", "4e", 0.2005, 0.5146, 0.3747], ["F", "4e", 0.4245, 0.7188, 0.9928]], "relaxed_in": "r²SCAN", "before_relaxation": {"source": "a calculated one from the Materials Project", "space_group": "P2_1/c", "cell": {"a": 7.836, "b": 8.408, "c": 13.74, "beta": 123.92}, "sites": [["Ag", "4e", 0.2092, 0.2394, 0.4668], ["Sb", "4e", 0.1323, 0.7397, 0.3765], ["S", "4e", 0.4996, 0.5697, 0.727], ["O", "4e", 0.3718, 0.0425, 0.6473], ["O", "4e", 0.421, 0.0714, 0.1536], ["F", "4e", 0.0773, 0.6987, 0.4945], ["F", "4e", 0.0787, 0.5386, 0.8827], ["F", "4e", 0.1529, 0.2046, 0.2441], ["F", "4e", 0.1742, 0.7208, 0.7533], ["F", "4e", 0.1931, 0.5174, 0.3784], ["F", "4e", 0.4202, 0.7248, 0.9927]]}}, "values": {"formation_energy_eV_per_atom": -1.912, "energy_above_hull_meV_per_atom": 1, "cohesive_energy_eV_per_atom": 3.67, "band_gap_eV": 2.68, "gap_is_direct": true, "least_direct_gap_eV": 2.68, "density_g_per_cm3": 4.03, "volume_Å3_per_atom": 15.29, "magnetic_order": "none", "formation_energy_with_spin_orbit_eV_per_atom": -1.907, "band_gap_with_spin_orbit_eV": 2.55, "least_direct_gap_with_spin_orbit_eV": 2.55, "dimensions_of_bonding": 3, "is_polar": false, "nearest_neighbours_Å": {"S–O": 1.44, "Sb–F": 1.9, "Ag–F": 2.47}, "neighbours": {"Ag": "6 F at 2.47 to 2.73 Å and 2 O at 2.53 and 2.54 Å", "Sb": "6 F at 1.90 Å [SbF₆ octahedron]", "S": "2 O at 1.44 Å (116° apart)", "O1 and O2": "1 S at 1.44 Å and 1 Ag at 2.53 to 2.54 Å (S–O–Ag 131 to 162°)", "F1, F2, F3, F4, F5 and F6": "1 Sb at 1.90 Å and 1 Ag at 2.47 to 2.73 Å (Sb–F–Ag 107 to 148°)"}, "shortest_distances_of_other_pairs_Å": {"Ag–Sb": 3.76}, "lowest_mixture_of_other_formulas": [{"formula": "AgSbF6", "space_group": "Ia-3", "share_of_atoms": 0.404, "formation_energy_eV_per_atom": -2.225, "structure_is_from": "the Materials Project"}, {"formula": "AgSO3F", "space_group": "P2_1", "share_of_atoms": 0.242, "formation_energy_eV_per_atom": -1.293, "structure_is_from": "the Materials Project"}, {"formula": "Sb2F7", "space_group": "P2_1/m", "share_of_atoms": 0.182, "formation_energy_eV_per_atom": -2.489, "structure_is_from": "the Materials Project"}, {"formula": "SO2F2", "space_group": "P4_12_12", "share_of_atoms": 0.151, "formation_energy_eV_per_atom": -1.636, "structure_is_from": "the Materials Project"}, {"formula": "S", "share_of_atoms": 0.02}], "energy_above_that_mixture_meV_per_atom": 1}, "notes_on_the_results": {"notes": ["Through its 2 O and 6 F, Ag shares an edge with 1 Sb, and corners with 4 Sb. Through its 6 F, Sb shares an edge with 1 Ag, and corners with 4 Ag. That count leaves out S.", "The formation energy is relative to fcc Ag, rhombohedral Sb, orthorhombic S₈, O₂ molecules and F₂ molecules.", "The relaxed crystal is itself among the listed phases, one from the Materials Project, and the Materials Project or the COD lists a sample in its space group.", "No moments survive from a start with parallel spins.", "The band gap is direct, at the zone-boundary point k = (0.5, 0, 0). The conduction bands are as low at the zone-boundary point k = (0.5, 0, −0.5), to within 0.01 eV. Here k is in the reciprocal axes of the conventional cell.", "Its band edges weren't searched for again with spin–orbit coupling, so its gap with that may be too wide."]}, "run_times": {"relaxation_and_ground_state": ["The learned potential PET-MAD, first guess at the structure, which DFT may not use (44 atoms): 25 s on 4 vCPUs (AMD EPYC).", "r²SCAN single point (44 atoms, 18 k-points, spin-polarised): 21 s on 16 vCPUs (AMD EPYC).", "r²SCAN single point (44 atoms, 12 k-points): 27 s on 4 vCPUs (AMD EPYC).", "r²SCAN relaxation, 2 runs (44 atoms): 20 s (18 k-points, 7 steps) and 31 s (60 k-points, 2 steps) on 16 vCPUs (AMD EPYC).", "r²SCAN single point with band energies, 2 runs (44 atoms, 18 k-points): 26 s (bands at 58 k-points) and 38 s (bands at 70 k-points) on 16 vCPUs (AMD EPYC).", "r²SCAN+SOC single point with band energies (44 atoms, 12 k-points, bands at 15 k-points): 51 s on 16 vCPUs (AMD EPYC).", "Together these used 53 vCPU-minutes."]}}